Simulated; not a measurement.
{"formula": "V", "space_group": "Im-3m", "property": "the elastic constants, and the bulk, shear and Young's moduli", "method": {"name": "small strains, starting from the crystal as relaxed in revPBE+D3", "program": "our DFT code", "run_in": "revPBE+D3", "as_run": ["Our DFT code strained the relaxed crystal, in revPBE+D3."], "in_general": "The cell is strained slightly along each independent direction, its atoms are relaxed, and the elastic constants are read from the stresses, in the ground state's own method and magnetic order. The moduli are Hill's means for a dense polycrystal at 0 K. They say how a perfect crystal gives at first, and nothing of when it yields or breaks. Our DFT code, VASP or ABINIT gives the forces and stresses, and our own scripts fit the constants to them. Outside our DFT code they also relax the atoms, and they correct VASP's stress for its cutoff."}, "notes": ["Our DFT code strained the relaxed crystal, in revPBE+D3."], "structure": {"cell": {"a": 2.926}, "sites": [["V", "2a", 0, 0, 0]], "relaxed_in": "revPBE+D3", "starting_structure": "a measured one from the Crystallography Open Database"}, "values": {"bulk_modulus_in_GPa": 207, "shear_modulus_in_GPa": 42, "Young's_modulus_in_GPa": 119}, "notes_on_the_results": {"notes": ["Elastic constants in GPa (atoms relaxed under strains of about 2%): C₁₁ = 311, C₁₂ = 154, C₄₄ = 27.4.", "A polycrystal, by Hill's mean: bulk modulus 207 GPa, shear modulus 42.4 GPa, Young's modulus 119 GPa, Poisson's ratio 0.40."]}, "run_times": {"this_calculation": ["Our DFT code, revPBE+D3 relaxation in a fixed cell for the elastic constants, 2 runs (1 atom, 32×32×32 k-mesh, 1 step): 6 to 7 s each on 4 vCPUs (AMD EPYC)."]}}